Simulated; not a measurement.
{"fragment": "NH3", "formula": "H3N", "face": "NiSi(010)", "about": "Part of a network of reactions for the thermal atomic layer deposition of NiSi on itself. The slab was cut from the crystal at rev-vdW-DF2's lattice (a = 5.156, b = 3.364, c = 5.600 Å), and is 6.7 Å thick, with its lowest 40% of atoms held and Ni and Si outermost. In rev-vdW-DF2 its surface energy is 16% above that of the lowest face that was tried, (111), at chemical potentials midway between those of the film's equilibria with its two neighbouring solids. In rev-vdW-DF2's tests of this slab with Cl, CO and an adatom, a finer k-mesh than the energies' moved an energy of adsorption by up to 0.01 eV (0.9%), a wider cell (where the site was the same) by 0.05 eV (3.9%), and more held layers by 0.03 eV (2.3%), where the percentages are of those energies' mean size. Large adsorbates in the wide cell also shift the top atoms sideways, by up to 0.5 Å, which those tests don't cover. ", "method": "Plane-wave PAW DFT. rev-vdW-DF2 made the structures and vibrations, from starts that learned potentials proposed, and r²SCAN+rVV10, optB88-vdW and RPBE are single points on those structures. optB88-vdW is close kin to rev-vdW-DF2, so their agreement shows little, and RPBE has no dispersion, so it binds large fragments too weakly. A star marks what is adsorbed. Each fragment is alone in its cell on a clean face, where a film that grows is crowded and rough. Energies are electronic, with no zero-point energy unless they say so. The slab is Ni40Si40, with its lowest 32 atoms held, in a cell of 1.16 nm² by 22.5 Å, with a dipole correction. Its k-mesh is 2×2 shifted for structures and 3×3 shifted for energies, which are extrapolated from a Gaussian smearing of 0.2 eV. Each energy had a search for lower electronic states. rev-vdW-DF2's also tested for a magnet, and the other methods have spin only where it found one. Free molecules and solids were relaxed in rev-vdW-DF2 too, in cells and meshes of their own, and each method has one cutoff for them and the slab. Atoms count as bonded within 1.22 times the sum of their covalent radii plus 0.1 Å, and hollows of different stacking aren't told apart. Wavenumbers are with the slab held still, so by the reduced mass the stretch of a bond to one of its atoms is too low, by up to about half where that atom is much the lighter.", "search": "The learned potential PET-MAD relaxed 32 starts, which were made by docking it at random sites. It then tried 16 changes to the lowest. Another learned potential relaxed 96 more starts. DFT relaxed 3 of the proposed structures.", "known_errors": ["Against 9 binding energies of H, O and small molecules on Ru, Rh and Ir, derived from measurements, the mean absolute error was 0.33 eV (29% of the mean size) in rev-vdW-DF2, 0.49 (43%) in r²SCAN+rVV10, 0.33 (29%) in optB88-vdW and 0.29 (25%) in RPBE. In rev-vdW-DF2, all of them were too strong. RPBE's error is mostly that of NH₃ and two alkanes, which it binds too weakly or not at all. In rev-vdW-DF2, 7 differences between them of over 0.2 eV (0.61 on average) were 25% off, and 100% had the right sign. So rev-vdW-DF2 missed our pass mark (0.2 eV and 25%, with differences under 50% off and 85% right in sign). Trends between faces are barely tested. No measured case had a halogen, a precursor or a large ligand, or was on Mo or a compound.", "A random 75 early fragments were searched again, about three times as hard and from another seed. In rev-vdW-DF2 that found a state over 0.1 eV lower (3% of a mean formation energy) in 6 of them, by at most 0.8 eV. The larger ones among them had had about 50 to 65 starts on PET-MAD, where later ones have 112."], "adsorption_energy_eV": {"reaction": "NH3(g) → NH3*", "rev-vdW-DF2": -1.11, "r²SCAN+rVV10": -1.31, "optB88-vdW": -1.07, "RPBE": -0.6, "range": "0.71 eV, 69% of their mean size (0.24 eV without RPBE)", "signs": "agree"}, "desorption": {"about": "Whole, by detailed balance with an ideal gas, assuming that every collision sticks with no barrier, on 15 sites a nm². It may react sooner. The adsorbate's atoms vibrate harmonically on a rigid slab, with imaginary modes and those under 50 cm⁻¹ raised to that, which understates the entropy of what is loosely bound.", "°C": [200, 300, 400], "rev-vdW-DF2_zero_point_change_on_adsorbing_eV": 0.11, "free_energy_of_adsorption_at_10_Pa_eV": {"rev-vdW-DF2": [0.08, 0.31, 0.54], "r²SCAN+rVV10": [-0.12, 0.11, 0.34], "optB88-vdW": [0.12, 0.35, 0.58], "RPBE": [0.59, 0.82, 1.05]}, "log10_rate_constant_per_s": {"rev-vdW-DF2": [5.1, 7.0, 8.2], "r²SCAN+rVV10": [3.0, 5.2, 6.8], "optB88-vdW": [5.5, 7.3, 8.5], "RPBE": [10.6, 11.4, 12.1], "range": [7.6, 6.2, 5.3], "range_without_RPBE": [2.5, 2.1, 1.7]}}, "in_rev-vdW-DF2": {"bonded": "N to 1 Si", "bonds_to_the_slab_Å": {"N1–Si(s)": [1.97]}, "own_bonds_Å": {"N1–H2": 1.03, "N1–H3": 1.04, "N1–H4": 1.03}, "bader_charge_e": -0.03, "bader_charges_e": {"N1": -1.24, "H2": 0.4, "H3": 0.4, "H4": 0.4}, "work_function_eV": {"clean": 5.01, "with_it": 4.22}, "largest_move_of_a_slab_atom_Å": 0.1, "wavenumbers_cm-1": "121 152 156 356 715 729 1254 1530 1541 3184 3292 3377", "poses_and_their_eV_above_it_on_the_structures_mesh": [["N to 1 Si", 0.0], ["N to 1 Ni", 0.26]], "structure_Å": "N1 0.00 0.00 1.75; H2 -0.07 -0.99 2.02; H3 -0.96 0.39 1.75; H4 0.57 0.50 2.44; Si(s) 0.79 0.17 -0.05"}, "run_times": ["a search for a fragment's poses with the learned potential PET-MAD (84 atoms): 133 s on 16 vCPUs (AMD EPYC).", "relaxations with a learned potential, and not DFT (84 atoms): 9 s on one shared H100.", "rev-vdW-DF2 relaxation of a slab, 4 runs (80 to 84 atoms): 40 to 251 s each on 16 vCPUs (AMD EPYC, Intel Xeon).", "rev-vdW-DF2 single point on a slab, with a search for lower electronic states, 3 runs (80 to 84 atoms): 25 to 441 s each on 16 vCPUs (AMD EPYC, Intel Xeon).", "r²SCAN+rVV10 single point on a slab, with a search for lower electronic states, 2 runs (80 to 84 atoms): 243 to 257 s each on 16 vCPUs (Intel Xeon).", "optB88-vdW single point on a slab, with a search for lower electronic states, 2 runs (80 to 84 atoms): 48 to 87 s each on 16 vCPUs (Intel Xeon).", "RPBE single point on a slab, with a search for lower electronic states, 2 runs (80 to 84 atoms): 28 to 122 s each on 16 vCPUs (AMD EPYC, Intel Xeon).", "rev-vdW-DF2 force constants of an adsorbate by finite differences in the DFT code (84 atoms): 437 s on 16 vCPUs (Intel Xeon)."]}